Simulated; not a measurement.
{"formula": "YMnO3", "space_group": "P6_3cm", "property": "refractive index and optical absorption", "method": {"name": "r²SCAN+U by independent particles, moved to HSE06's gap, without excitons, local fields, phonons or spin–orbit coupling", "program": "dft", "known_error": "We have no test on magnets, and in our tests on 54 other crystals with direct gaps over 1.2 eV, it missed the refractive index measured below the gap by 3% on average."}, "notes": ["In a magnet one shift for all transitions is crude, and those within an ion's own shell, which colour many such crystals, are missing. Its magnetic order, with its orbitals, has less symmetry than the given structure, and so adds to any difference between polarisations. Domains, or warmth, would average that part out.", "The onsets share the error of HSE06's gap. In our tests on 44 magnetic insulators of 3d metals, HSE06 missed the measured gap, mostly an edge of absorption, by 0.7 eV on average, and was usually too wide.", "The remaining notes are on the crystal's structure and ground state.", "In our tests on oxides, the gap in r²SCAN with a U missed measured ones by 0.5 eV on average, and was about as often too wide as too narrow.", "r²SCAN+U can choose the wrong magnetic order, or give one to a crystal that really has none."], "caution": "Some of these results are doubtful; see the notes after them.", "values": {"refractive_index_at_long_wavelengths": 2.07, "electronic_permittivity": 4.3, "refractive_index_at_589_nm": 2.18, "refractive_index_at_589_nm_by_polarisation": {"across c": 2.17, "along c": 2.2}, "birefringence_at_long_wavelengths": 0.086, "birefringence_at_589_nm": 0.038, "abbe_number": null, "onset_of_direct_absorption_at_1_per_μm_eV": 2.59, "onset_above_band_gap_eV": 0.0, "onset_of_direct_absorption_at_10_per_μm_eV": 3.98, "direct_absorption_at_589_nm_per_μm": 0, "efficiency_of_an_ideal_solar_cell_0.5_μm_thick_by_direct_absorption_percent": 10.6}, "measured": ["Measured: refractive index 4 (hexagonal, far infrared, 15 to 50 cm-1, far-infrared transmission)."], "structure": {"cell": {"a": 6.138, "c": 11.446}, "sites": [["Y", "2a", 0, 0, 0], ["Y", "4b", "1/3", "2/3", 0.044], ["Mn", "6c", 0.3338, 0, 0.2753], ["O", "2a", 0, 0, 0.2986], ["O", "4b", "1/3", "2/3", 0.2561], ["O", "6c", 0.3066, 0, 0.1122], ["O", "6c", 0.3596, 0, 0.4383]], "relaxed_in": "r²SCAN+U (U = 1.7 eV on Mn)", "starting_structure": "a measured one from the Crystallography Open Database"}, "ground_state": {"method": "r²SCAN+U", "program": "dft", "energy_above_hull_meV_per_atom": 0, "magnetic_order": "ferrimagnetic", "kind_of_order_is_decided_in_this_method": false}, "notes_on_the_results": {"notes": ["Every transition is moved up by 1.29 eV, which makes the least direct gap 2.59 eV, as in HSE06. That is also its band gap.", "The transition across r²SCAN+U's least direct gap, at Γ, is weak: its Kane energy 2|p|²/m is 0.40 eV, as a mean over polarisations (0.60 across c and 0.00 along c). No transition at that point up to 3.0 eV higher has a mean Kane energy of 1 eV.", "Some polarisation reaches 1 per μm at 2.59 eV, and at 3.51 eV all of them do, a spread of 0.92 eV. By axis, it is first reached at 2.59 eV across c and 3.51 eV along c.", "Up to 10 eV, the mean ε₂, smoothed, has peaks of 1.2 at 2.9 eV, 1.9 at 4.1 eV and 3.9 at 7.2 eV.", "The mean index rises by 0.1901 from 656 to 486 nm, for an Abbe number of 6.2, which doesn't count, since the crystal absorbs at or near those wavelengths.", "Sunlight (AM1.5G) offers 5.1 mA/cm² above the band gap of 2.59 eV, of which a film 500 nm thick on a mirror, with no reflection at its front, absorbs 5.0. With only the radiative loss of a perfect absorber with that gap, a film's efficiency would be 10.6%.", "The order of its spins splits polarisations that the given structure makes alike, so the spread of the onsets is unsure, and the birefringence may owe something to that order.", "The remaining notes are on the crystal's structure and ground state.", "The magnetic order is undecided, since the lowest states are too close to rank with confidence.", "The gap depends on the order: in r²SCAN+U and on the same k-points, another state, with opposed spins and no net moment, has a gap that is 0.06 eV wider."]}, "run_times": {"this_property": ["HSE06 single point with band energies (30 atoms, 24 k-points, bands at 2 k-points, spin-polarised): 2.4 min on 16 vCPUs (AMD EPYC).", "r²SCAN+U single point with independent-particle optics, 2 runs (30 atoms, 320 k-points, spin-polarised): 3.8 min (1 k-point for the optics, 98 empty bands) and 36 min (144 empty bands) on 16 vCPUs (AMD EPYC).", "Together these used 11 vCPU-hours."]}}